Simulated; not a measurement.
{"formula": "ZrNi4Sn", "space_group": "F-43m", "property": "Bader charges", "method": {"name": "r²SCAN, with Bader's analysis of the density", "program": "our DFT code", "known_error": "In our tests on over 100 crystals, our DFT code's and VASP's mean charges of an element differed by 0.01 e in the median, and by about 0.3 e at most, in perchlorates, where our DFT code's match a calculation with all the electrons."}, "notes": ["A Bader charge is not an oxidation state: in a salt it's usually smaller, and in an alloy it also counts how the atoms share the space.", "Our own script averages the atoms' charges, and gives any maximum of the density on a bond between two like atoms of a non-metal or metalloid to those atoms.", "Electrons between the atoms, as in an electride, count as an atom's unless the density has a maximum there.", "The values leave out spin–orbit coupling."], "caution": "The crystal's structure or ground state is in some doubt; see the notes after the results.", "structure": {"cell": {"a": 6.87}, "sites": [["Zr", "4a", 0, 0, 0], ["Ni", "16e", 0.6252, 0.6252, 0.6252], ["Sn", "4c", 0.25, 0.25, 0.25]], "relaxed_in": "r²SCAN", "starting_structure": "a calculated one from the Materials Project"}, "values": {"mean_charges_e": {"Zr": 1.6, "Ni": -0.43, "Sn": 0.12}, "mean_basin_volumes_Å3": {"Zr": 13.1, "Ni": 12.5, "Sn": 18.0}}, "ground_state": {"method": "r²SCAN", "program": "our DFT code", "energy_above_hull_meV_per_atom": 29, "magnetic_order": "ferromagnetic"}, "notes_on_the_results": {"notes": ["The remaining notes are on the crystal's structure and ground state.", "DFT often gives a metal weak moments that the real one lacks, so this one's may not be real."]}, "run_times": {"this_property": ["Our DFT code, r²SCAN single point with Bader charges (6 atoms, 10×10×10 k-mesh, spin-polarised): 46 s on 4 vCPUs (AMD EPYC)."]}}